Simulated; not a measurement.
{"formula": "Y2Rh9B6", "space_group": "P6/mmm", "property": "optical response and colour of a metal", "method": {"name": "r²SCAN", "program": "dft", "known_error": "In our tests on 21 metals, its reflectance near 633 nm missed the measured one by 4 percentage points in the median, but by 19 to 28 in copper, TiN and AuAl₂, and in an earlier test by 38 in VN."}, "notes": ["The spectrum is that of independent particles, without local fields or spin–orbit coupling. The free electrons' damping isn't calculated, but taken as 0.1 eV. The transitions between bands are smeared by 0.1 eV, and their lifetimes, which would smooth peaks and dips, are left out.", "A reflectance is a flat surface's at normal incidence, and the colour is that of its mirror reflection in daylight. They and ε are means over polarisations. The film is free-standing and has that mean ε, and the sunlight is AM1.5G. The sphere is far smaller than the wavelength, and a value for a range is a mean over photon energy.", "The lowest plasmon is taken as the first energy at which ε₁ rises through zero with an ε₂ under 2, or under 5 if that zero is sharp. The strongest peak of energy loss can lie far higher. Over 8 eV ε₁ often grazes zero, so the plasmon can be many eV wide, and another zero could have counted. Its energy hasn't been tested against measurement."], "structure": {"cell": {"a": 5.568, "c": 8.519}, "sites": [["Y", "2e", 0, 0, 0.2062], ["Rh", "3f", 0.5, 0, 0], ["Rh", "6i", 0.5, 0, 0.3359], ["B", "2d", "1/3", "2/3", 0.5], ["B", "4h", "1/3", "2/3", 0.1675]], "relaxed_in": "r²SCAN", "starting_structure": "a calculated one from the Materials Project"}, "values": {"unscreened_plasma_energy_of_free_electrons_eV": 3.59, "least_unscreened_plasma_energy_over_polarisations_eV": 3.42, "polarisation_of_plasmon_and_onset": "along c", "lowest_plasmon_eV": 16.74, "interband_onset_eV": null, "reflectance_percent": {"450 nm": 40, "550 nm": 47, "633 nm": 52, "650 nm": 53}, "permittivity_at_633_nm": {"ε1": 1.1, "ε2": 19}, "interband_ε2": {"0.5 eV": 41, "0.75 eV": 28, "1 eV": 22, "1.25 eV": 17, "1.5 eV": 22, "2 eV": 18, "3 eV": 11, "5 eV": 9.2}, "colour_CIELAB": {"L*": 74, "a*": 2, "b*": 8, "C*": 9}, "sunlight_absorbed_by_an_opaque_piece_percent": 49, "daylight_through_a_10_nm_film_percent": 30, "width_of_hyperbolic_range_eV": 0.0, "absorption_of_a_small_sphere_in_water_um2_per_um3": {"400 to 700 nm": 16, "700 to 1350 nm": 5.7}, "mean_interband_ε2_from_800_to_2500_nm": 24}, "ground_state": {"method": "r²SCAN", "program": "dft", "energy_above_hull_meV_per_atom": 0, "magnetic_order": "none"}, "notes_on_the_results": {"notes": ["The free electrons' plasma energy is 3.59 eV (3.4 across c and 3.9 along c). The plasmon is given for light polarised along c, where the crystal conducts best. That polarisation's ε₁ first rises through zero at 1.28 eV, but with an ε₂ of 11 that is too damped to count as a plasmon. The lowest zero that is sharp, or has little loss, is the plasmon at 16.74 eV.", "Up to 8 eV, the mean ε₂ of the transitions between bands has a local peak of 23 at 1.6 eV. For light polarised along c, the ε₂ of the transitions between bands is already over 1 at 0.3 eV, the lowest energy that is looked at, so no onset is given. A clear window, in which it stays under 1 just above the plasmon, is looked for only where the plasmon lies under 5 eV.", "At 633 nm, depending on the polarisation, it reflects 50% across c and 55% along c, a contrast of 5 points.", "The absorption of a small sphere of it in water has no strong, clear peak between 0.5 and 5 eV, but rises to 50 μm² per μm³ by 5 eV. The sphere's plasmon needs ε₁ near −3.5 and a small ε₂.", "From 6.24 eV to 7.50 eV, ε₁ is negative for one polarisation and positive for another, and that is the widest of several such stretches. But to count as hyperbolic it has to be larger in size than ε₂ in both, and no such range is 0.05 eV wide. Within that stretch it comes nearest at 6.88 eV, where ε is 0.61 + 6.3i across c and −1.7 + 6.9i along c."]}, "run_times": {"this_property": ["r²SCAN single point with independent-particle optics (17 atoms, 320 k-points, 225 bands, k·p interpolation between the k-points): 2.9 min on 4 vCPUs (AMD EPYC)."]}}